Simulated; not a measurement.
{"formula": "Sc5Au4Zn", "space_group": "P4/mmm", "property": "orbital make-up of the electronic states", "method": {"name": "r²SCAN, with Löwdin's projections of the states", "program": "our DFT code", "known_error": "In our tests on 61 crystals, our DFT code and VASP agreed within 0.05 eV on a centre and 1 point on a share nine times in ten, but another choice of orbitals often changes a share by 10 to 60% of itself, and typically moves a centre by 0.1 eV, or by 0.3 for an early metal's d and 0.7 for a metal's p."}, "notes": ["Our DFT code projects the states on free atoms' orbitals, made orthogonal by Löwdin's method, and our own script averages over energy, so counts and shares are approximate.", "A shell's centre is the mean energy of the middle 80% of its filled states, over all its element's atoms, and its marks are the means around their 10% and 90% points. Its count includes its share of the bonds, so a formally empty shell has one too.", "In our tests against measurement (in arXiv:1505.05245 and arXiv:2007.11150), r²SCAN put the d states of Zn and Cd 1.6 to 3.2 eV too high.", "Energies are from the Fermi level, and states are counted down to −12 eV, or −17 for Sc 3d and Zn 3d. A shell may have gaps between its marks, so its centre is a mean and needn't be a level. Weight in a distant band can pull a mark far out, and the centre too.", "Densities of states are of both spins, and are converged to about 5%, except beside narrow peaks and in dips. Those at the Fermi level are averaged over about 0.1 eV, so beside a steep edge they take in its tail.", "The rest of the states lies in shells that aren't named, such as most elements' outer s, or in no orbital, as between the atoms. Most metals' empty p shells aren't projected on, so their neighbours' counts and shares take in part of that weight.", "The d shell of Sc is wide enough to take in part of the neighbours' states, so its weight in the filled states and at the Fermi level can be too high.", "These states are calculated without spin–orbit coupling, which would split Au 5d."], "values": {"filled_shells": {"Sc 3d": {"electrons_per_atom": 1.9, "centre_eV": -2.28, "lower_mark_eV": -5.8, "upper_mark_eV": -0.3}, "Au 5d": {"electrons_per_atom": 9.6, "centre_eV": -5.25, "lower_mark_eV": -6.0, "upper_mark_eV": -4.2}, "Zn 3d": {"electrons_per_atom": 9.9, "centre_eV": -7.31, "lower_mark_eV": -7.4, "upper_mark_eV": -7.2}}, "states_at_the_fermi_level_per_eV_per_atom": 0.6, "mean_states_per_eV_per_atom_in_ranges_from_the_fermi_level": {"−1.5 to 0 eV": 0.57, "−0.3 to 0 eV": 0.55, "0 to 0.3 eV": 0.77, "0 to 1.5 eV": 1.1}, "shares_at_the_fermi_level_percent": {"Sc 3d": 66, "Au 5d": 6, "the rest": 28}, "states_at_the_fermi_level_per_eV_per_atom_of_its_element": {"Sc 3d": 0.79, "Au 5d": 0.09, "Zn 3d": 0.013}}, "structure": {"cell": {"a": 3.388, "c": 16.714}, "sites": [["Sc", "1a", 0, 0, 0], ["Sc", "2g", 0, 0, 0.2018], ["Sc", "2g", 0, 0, 0.4027], ["Au", "2h", 0.5, 0.5, 0.1019], ["Au", "2h", 0.5, 0.5, 0.3051], ["Zn", "1d", 0.5, 0.5, 0.5]], "relaxed_in": "r²SCAN", "starting_structure": "a calculated one from the Alexandria database"}, "ground_state": {"method": "r²SCAN", "program": "our DFT code", "energy_above_hull_meV_per_atom": 6, "magnetic_order": "none"}, "notes_on_the_results": {"notes": ["Within 1.5 eV of the Fermi level the density of states, per eV and atom and averaged over about 0.1 eV, is highest (1.55) at +0.60 eV. It stays above half of that from +0.12 to +0.83 eV. Within 1.5 eV of the Fermi level it is lowest (0.43) at the lower end of that range."]}, "run_times": {"this_property": ["Our DFT code, r²SCAN single point with density of states (10 atoms, 363 k-points, 1,444-point k-mesh for the density of states): 18 s on 16 vCPUs (AMD EPYC)."]}}